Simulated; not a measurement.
{"property": "core-level binding energies and their shifts (XPS)", "molecule": "Ni(acac)2", "molecule_name": "bis(acetylacetonato)nickel", "structure_from": "One conformer of a single free molecule, which r²SCAN+rVV10 in our DFT code relaxed from the learned potential OrbMol's. Some such vapours are largely dimers, and some of these compounds may never have been made.", "series": ["Core levels of compounds of Ni, as free molecules, changing the ligands", "Core levels of the compounds M(acac)2, as free molecules, changing the central atom M"], "definition": "A binding energy is the energy that takes one electron out of that atom's core shell, with the other electrons relaxed and the nuclei held, as in the main line of an X-ray photoelectron spectrum (XPS). It counts from the vacuum level. A shift is this line less the other, so that a positive one is a higher binding energy. Its initial-state part is the change in the depth of the shell's Kohn–Sham level without a hole, and its final-state part is the rest, which is negative where the hole is better screened. Satellites, multiplets and vibrations are left out.", "method": "Plane-wave PAW DFT in VASP 6.6.1, in r²SCAN, HSE06, RPBE and PBEsol, all on that one structure, with a cutoff of 450 eV, real-space projectors, Gaussian smearing of 0.05 eV and a cube 20 Å wide, with the Coulomb kernel cut off. The PAW files are Ni, C, O and H. Each energy is the difference of two self-consistent total energies, with and without the hole (ΔSCF). The hole is spherical and has no spin, and the rest of the core is frozen. The runs have no spin. The electron leaves the molecule. With a hole the bands' fillings are held, with few or no empty bands, so VASP's warnings of too few bands and of their order are expected. The energy is minimised until a step gains under 3 meV, or for at most 40 steps (twice, if those still gain over 30), in PBEsol from the ground state's orbitals, and then in each other functional from the last one's. That aims at the state which grows out of the ground state, though where the hole pulls an empty level down, electrons can drift into it. Charges are Bader's, from critic2, and count the hole's own. They're only a rough guide to a shift, since a hole makes its atom's basin swell, and the border between two atoms of one element moves easily.", "scale": "The calculation gives only differences, so each functional is made to match one measured line of each element, which no shift depends on: Ni 2p3/2 at 852.8 eV from the Fermi level in NiAl (as given by Hsu et al., 1988), with HSE06 made to match r²SCAN on Ni(CO)4 gas instead; C 1s at 290.84 eV in CH4 gas (as given by Wang and Chong, 2025); O 1s at 539.9 eV in H2O gas (as given by Ozaki et al., 2016). ", "known_errors": "Our lab check was on free molecules. r²SCAN missed 90 measured shifts between two gases or two atoms of one by 0.14 eV on average, or 7% of their mean size (HSE06 by 0.16 eV, RPBE by 0.21 eV and PBEsol by 0.17 eV), and by 0.8 at most, and had the right sign in 86 of the 86 of 0.2 eV or more. That met our own marks. It didn't cover all of this molecule's elements. A transition metal's own line in a compound is less sure: r²SCAN missed 6 measured shifts of Ti, Cr, Fe and Co between gases by 0.45 eV on average, or 18% (HSE06 by 0.30 eV). The scale of Ni is set in a metallic crystal, and carries over to other materials less well. On such scales r²SCAN's binding energies of gases were off from measurements by -0.1 to +0.1 eV for Sn, -1.2 to -0.3 eV for Ti, -1.1 to -0.3 eV for Cr, +0.3 to +0.4 eV for Fe and +0.2 to +0.9 eV for Co (at most 0.3%), and no other element was tested. A distance between such a line and another element's has that error too, and shifts between like compounds should be surer. On the molecules by which we chose the PAW files, r²SCAN's shifts differed on average from those of all-electron PySCF, whose whole core relaxes, by 0.08 eV for Ni (8%; 3 molecules; 0.23 eV in the final-state part alone), 0.05 eV for C (1%; 10 molecules; 0.03 eV in the final-state part alone) and 0.03 eV for O (2%; 8 molecules; 0.05 eV in the final-state part alone). A line also depends on its structure: bonds 0.02 Å shorter moved one molecule's Hf 4f by 0.22 eV.", "lines": [{"line": "Ni 2p3/2", "atom": "Ni1", "which_is": "Ni bonded to 4 O", "atoms_like_it_with_itself": 1, "bond_lengths_ang": {"O": [1.83, 1.83, 1.83, 1.83]}, "doubt": "The functionals differ by over 1 eV, which is far more than usual.", "binding_energy_eV": {"r²SCAN": 859.79, "HSE06": 861.08, "RPBE": 859.38, "PBEsol": 859.42}, "shifts": [{"from": "free Ni(CO)4's Ni bonded to 4 C", "eV": {"r²SCAN": -2.03, "HSE06": -0.74, "RPBE": -2.27, "PBEsol": -2.35}, "initial-state_part_in_r²SCAN_eV": -2.47, "final-state_part_in_r²SCAN_eV": 0.44}], "in_r²SCAN": {"bader_charge_without_and_with_the_hole_e": [1.06, 1.12]}}, {"line": "C 1s", "atom": "C2", "which_is": "C bonded to 3 H and C", "atoms_like_it_with_itself": 4, "bond_lengths_ang": {"H": [1.09, 1.09, 1.09], "C": [1.5]}, "binding_energy_eV": {"r²SCAN": 290.53, "HSE06": 290.6, "RPBE": 290.44, "PBEsol": 290.53}, "shifts": [{"from": "free CH4's C bonded to 4 H", "eV": {"r²SCAN": -0.31, "HSE06": -0.24, "RPBE": -0.4, "PBEsol": -0.31}, "initial-state_part_in_r²SCAN_eV": 0.6, "final-state_part_in_r²SCAN_eV": -0.91}], "in_r²SCAN": {"bader_charge_without_and_with_the_hole_e": [0.03, -1.11]}}, {"line": "C 1s", "atom": "C3", "which_is": "C bonded to O and 2 C", "atoms_like_it_with_itself": 4, "bond_lengths_ang": {"O": [1.27], "C": [1.39, 1.5]}, "binding_energy_eV": {"r²SCAN": 291.89, "HSE06": 292.26, "RPBE": 291.61, "PBEsol": 291.84}, "shifts": [{"from": "free CH4's C bonded to 4 H", "eV": {"r²SCAN": 1.05, "HSE06": 1.42, "RPBE": 0.76, "PBEsol": 1.0}, "initial-state_part_in_r²SCAN_eV": 2.76, "final-state_part_in_r²SCAN_eV": -1.71}], "in_r²SCAN": {"bader_charge_without_and_with_the_hole_e": [0.82, -0.39]}}, {"line": "O 1s", "atom": "O4", "which_is": "O bonded to C and Ni", "atoms_like_it_with_itself": 4, "bond_lengths_ang": {"C": [1.27], "Ni": [1.83]}, "binding_energy_eV": {"r²SCAN": 537.08, "HSE06": 537.03, "RPBE": 536.96, "PBEsol": 537.21}, "shifts": [{"from": "free H2O's O bonded to 2 H", "eV": {"r²SCAN": -2.82, "HSE06": -2.87, "RPBE": -2.94, "PBEsol": -2.69}, "initial-state_part_in_r²SCAN_eV": 0.03, "final-state_part_in_r²SCAN_eV": -2.85}], "in_r²SCAN": {"bader_charge_without_and_with_the_hole_e": [-1.12, -0.7]}}, {"line": "C 1s", "atom": "C5", "which_is": "C bonded to H and 2 C", "atoms_like_it_with_itself": 2, "bond_lengths_ang": {"H": [1.08], "C": [1.39, 1.39]}, "binding_energy_eV": {"r²SCAN": 289.42, "HSE06": 289.49, "RPBE": 289.29, "PBEsol": 289.5}, "shifts": [{"from": "free CH4's C bonded to 4 H", "eV": {"r²SCAN": -1.42, "HSE06": -1.35, "RPBE": -1.55, "PBEsol": -1.34}, "initial-state_part_in_r²SCAN_eV": 0.19, "final-state_part_in_r²SCAN_eV": -1.61}], "in_r²SCAN": {"bader_charge_without_and_with_the_hole_e": [0.02, -1.27]}}], "agreement_of_the_functionals": {"shifts_whose_sign_they_agree_on": 5, "shifts_whose_sign_they_disagree_on": 0, "their_mean_span": "0.58 eV, or 38% of the shifts' mean size"}, "structure": {"about": "In Å. The atoms with lines are numbered.", "atoms": ["Ni1 0.00 0.00 0.00", "C2 1.26 3.44 -1.87", "C3 1.34 2.22 -1.00", "O4 0.26 1.54 -0.95", "C5 2.52 1.90 -0.33", "C -1.26 -3.44 1.87", "C -1.34 -2.22 1.00", "O -0.26 -1.54 0.95", "C -2.51 -1.90 0.33", "C -2.62 -0.77 -0.49", "C -3.91 -0.46 -1.20", "O -1.69 0.07 -0.70", "H -2.20 -3.99 1.88", "H -1.00 -3.15 2.88", "H -0.46 -4.09 1.50", "H -3.37 -2.55 0.44", "H -4.26 0.52 -0.89", "H -4.68 -1.20 -0.99", "H -3.72 -0.42 -2.27", "C 2.62 0.77 0.49", "C 3.91 0.46 1.20", "O 1.69 -0.07 0.70", "H 2.20 3.99 -1.89", "H 0.99 3.14 -2.89", "H 0.46 4.09 -1.51", "H 3.37 2.55 -0.44", "H 3.73 0.43 2.27", "H 4.26 -0.53 0.90", "H 4.68 1.20 0.98"]}, "run_times": ["the ground state of a molecule in VASP, in PBEsol and then RPBE and then r²SCAN and then HSE06 (29 atoms): 677 s on 16 vCPUs (AMD EPYC).", "a core hole of a molecule in VASP, in PBEsol and then RPBE and then r²SCAN and then HSE06, 5 runs (29 atoms): 425 to 671 s each on 16 vCPUs (AMD EPYC, Intel Xeon)."]}